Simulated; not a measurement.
{"formula": "Ba2PbZrO6", "space_group": "Fm-3m", "property": "spin–orbit splittings at the band edges", "method": {"name": "r²SCAN with spin–orbit coupling", "program": "dft", "known_error": "In our tests on 11 semiconductors with no atom heavier than tellurium, r²SCAN's split-off energies were typically 5% under the measured ones (in Carrier and Wei, arXiv:cond-mat/0403409), while its gaps are usually too narrow, and its spin splittings have had only one test against measurement (Sakano et al., arXiv:1205.3005)."}, "notes": ["The bands, and so the gap, were made self-consistent with spin–orbit coupling, with no atom moved.", "The crystal has an inversion, which with time reversal keeps every level twofold, so no band's spins are split.", "The remaining notes are on the crystal's structure and ground state.", "The gap in r²SCAN is typically 20 to 30% too narrow, by our tests."], "caution": "Some of these results are doubtful; see the notes after them.", "values": {"r²SCAN_gap_without_the_coupling_eV": 2.79, "r²SCAN_gap_with_the_coupling_eV": 2.81, "valence_top_at": "Γ", "conduction_bottom_at": "X", "valence_spin_splitting_meV": 0, "valence_spin_splitting_coefficient_α_eV_Å": 0, "conduction_spin_splitting_meV": 0, "conduction_spin_splitting_coefficient_α_eV_Å": 0}, "structure": {"cell": {"a": 8.483}, "sites": [["Ba", "8c", 0.25, 0.25, 0.25], ["Pb", "4a", 0, 0, 0], ["Zr", "4b", 0.5, 0.5, 0.5], ["O", "24e", 0.2544, 0, 0]], "relaxed_in": "r²SCAN", "starting_structure": "a calculated one from the Alexandria database"}, "ground_state": {"method": "r²SCAN", "program": "dft", "energy_above_hull_meV_per_atom": 0, "magnetic_order": "none"}, "notes_on_the_results": {"notes": ["Without the coupling, the valence edge at Γ is a threefold level. With it, the second pair of levels there lies under 1 meV lower than the first, and the third 18 meV lower. The closest fit to one threefold level has a split-off energy of 18 meV. That doesn't count as a value, since without the coupling another level lies 466 meV lower, and the coupling here may be strong enough to mingle the two.", "Without the coupling, the conduction edge isn't a threefold level that lies clear of the other bands, so it gets no split-off energy."]}, "run_times": {"this_property": ["r²SCAN+SOC single point with band energies (10 atoms, 4×4×4 k-mesh, with a search for the band edges over many further k-points): 6 s on 16 vCPUs (Intel Xeon)."]}}